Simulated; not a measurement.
{"formula": "Ba4In6O13", "space_group": "Iba2", "property": "large polarons", "method": {"name": "r²SCAN, by Fröhlich's model and Feynman's solution of it, from the band masses, the Born charges and the vibrations at Γ", "program": "dft", "known_error": "In our tests on six simple semiconductors and halides, the electrons' coupling lay within 20% of the value that follows from measurements in five (listed by Devreese, arXiv:cond-mat/0004497) and was half of it in CuCl (whose measured phonon we took from memory), and holes, edges of d or f bands and compounds of Pb, Bi or Po weren't tested."}, "notes": ["Spin–orbit coupling is left out. Where an edge is made of the levels of In, other than s levels, it can change that carrier's mass severalfold, and the other values change with the mass.", "Masses are in electron masses, at the polar phonons' energy from each band edge, and α is the Fröhlich coupling. The model leaves out short-range forces, which can trap a carrier whatever its α.", "Here k is in the reciprocal vectors of the cell that is given.", "The remaining notes are on the crystal's structure and ground state.", "The gap of an oxide of Zn, Cd, In or tetravalent Sn in r²SCAN is often half the real one."], "caution": "Some of these results are doubtful; see the notes after them.", "values": {"electron_frohlich_coupling": 1.59, "electron_polaron_binding_meV": 79, "electron_polaron_mass_m_e": 0.39, "hole_frohlich_coupling": null, "hole_polaron_binding_meV": null, "hole_polaron_mass_m_e": null, "mean_longitudinal_polar_phonon_meV": 48}, "structure": {"cell": {"a": 11.88, "b": 21.009, "c": 5.822}, "sites": [["Ba", "8c", 0.1234, 0.3362, 0], ["Ba", "8c", 0.1313, 0.1559, 0.007], ["In", "8c", 0.1061, 0.4523, 0.5023], ["In", "8c", 0.124, 0.2471, 0.5014], ["In", "8c", 0.1284, 0.0368, 0.5635], ["O", "4a", 0, 0, 0.2895], ["O", "8c", 0.0035, 0.2404, 0.7581], ["O", "8c", 0.0774, 0.4545, 0.8696], ["O", "8c", 0.117, 0.3547, 0.4813], ["O", "8c", 0.1322, 0.1319, 0.4981], ["O", "8c", 0.2195, 0.0351, 0.8968], ["O", "8c", 0.2492, 0.2472, 0.2497]], "relaxed_in": "r²SCAN", "starting_structure": "a calculated one from the Materials Project"}, "ground_state": {"method": "r²SCAN", "program": "dft", "energy_above_hull_meV_per_atom": 32, "magnetic_order": "none"}, "notes_on_the_results": {"notes": ["ε∞ is 4.34 and ε₀ is 17.3, and 1/ε∞ − 1/ε₀, as a mean over directions, is 0.173. The longitudinal polar modes that screen most lie between 23 and 83 meV. One mean stands for them only roughly.", "Electrons, at Γ: the conductivity mass is 0.29, and α uses ⟨√m⟩² = 0.28. Summed over the polar modes, α is 1.59, and with a mean phonon of 48 meV the length √(ħ/2mω) is 16.7 Å. The polaron is bound by 78.7 meV, and its mass is 0.39.", "Holes, at the zone-boundary point k = (0, 1, 0): by our interpolation, one of their bands is flat, or curves the other way, in some direction, so no mass is given, and the model isn't applied.", "Each band within 0.12 eV of an edge is calculated out to 0.4 Å⁻¹ from it, and interpolated smoothly between the calculated directions. The conductivity mass is from the carriers' mean squared speed in those bands, by Boltzmann's weights. Their kT is set to two fifths of the phonons' energy, so that a parabolic band's current would be carried at that energy.", "For the coupling and the range of masses, a band is taken as a parabola in each direction, which understates α and the polaron's mass where it flattens further out. Where it doesn't reach the phonons' energy, the parabola is fitted where it comes nearest to that, and is rough. In the coupling, a split-off band counts by its Boltzmann factor at 300 K, or is left out if it's over 0.04 eV away and flat in some direction. A polaron's mass is the conductivity mass times the factor that Feynman's whole solution gives for the ellipsoid that best fits its band.", "With so narrow a calculated gap, ε∞ and a light band's mass can be far off, and the polarons' values with them."]}, "run_times": {"this_property": ["r²SCAN DFPT Γ-point phonons, permittivity and Born charges with their ground state (46 atoms, 40 k-points, 80-point k-mesh for the density and further k-points of its own for the field's response): 24 min on 16 vCPUs (AMD EPYC).", "r²SCAN single point with band energies, 3 runs (46 atoms, 40 k-points): from 83 s (bands at 56 k-points) to 3.4 min (bands at 169 k-points) on 16 vCPUs, summing to 6.7 min.", "Together these used 8.2 vCPU-hours."]}}